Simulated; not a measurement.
{"formula": "Zr3O3N2", "space_group": "Cm", "property": "Raman spectrum", "method": {"name": "harmonic modes at Γ, from force constants, Born charges and Raman tensors by perturbation theory in r²SCAN, with Placzek's formula for a powder's areas at 532 nm and 300 K, off resonance", "program": "The DFT code, with our own scripts for the modes, their symmetries and their areas", "known_error": "In our tests on 40 insulators, half of 110 measured Raman lines were met within 1.4%, and nine in ten within 7%; the line of largest area was the one that is measured strongest in 8 of 10 crystals (whose spectra we took from memory), and no efficiency was set against a measured one."}, "notes": ["Strongest means of largest area. Widths aren't calculated, and a narrow line may stand taller.", "Stability away from Γ wasn't calculated.", "The remaining notes are on the crystal's structure and ground state.", "The gap in r²SCAN is typically 20 to 30% too narrow, by our tests."], "structure": {"cell": {"a": 10.598, "b": 4.053, "c": 10.655, "beta": 90.39}, "sites": [["Zr", "2a", 0, 0, 0], ["Zr", "2a", 0.0025, 0, 0.3707], ["Zr", "2a", 0.0472, 0, 0.6823], ["Zr", "2a", 0.665, 0, 0.1903], ["Zr", "2a", 0.7147, 0, 0.4939], ["Zr", "2a", 0.7172, 0, 0.8711], ["O", "2a", 0.5504, 0, 0.0058], ["O", "2a", 0.6103, 0, 0.6866], ["O", "2a", 0.8093, 0, 0.0461], ["O", "2a", 0.8124, 0, 0.3188], ["O", "2a", 0.8975, 0, 0.8156], ["O", "2a", 0.9018, 0, 0.5502], ["N", "2a", 0.0934, 0, 0.1784], ["N", "2a", 0.153, 0, 0.8607], ["N", "2a", 0.1578, 0, 0.5159], ["N", "2a", 0.5596, 0, 0.3595]], "relaxed_in": "r²SCAN", "starting_structure": "a calculated one from the Materials Project"}, "values": {"lines_allowed_by_symmetry": 45, "strongest_line_cm-1": 641, "strongest_line_percent_of_area": 14, "strongest_line_efficiency_1e-9_per_cm_per_sr": 290, "total_efficiency_1e-9_per_cm_per_sr": 2000, "lines": [{"frequency_cm-1": 115, "symmetry": "A″", "area_percent_of_strongest": 1, "kinetic_energy_and_motion": "Zr 77%, O 19%"}, {"frequency_cm-1": 176, "symmetry": "A″", "area_percent_of_strongest": 32, "kinetic_energy_and_motion": "Zr 84%, O 15%"}, {"frequency_cm-1": 210, "symmetry": "A″", "area_percent_of_strongest": 71, "kinetic_energy_and_motion": "Zr 72%, O 27%"}, {"frequency_cm-1": 311, "symmetry": "A′", "area_percent_of_strongest": 30, "kinetic_energy_and_motion": "O 51%, Zr 36%; stretches Zr–O"}, {"frequency_cm-1": 330, "symmetry": "A′", "area_percent_of_strongest": 26, "kinetic_energy_and_motion": "O 48%, Zr 33%, N 19%; stretches Zr–O"}, {"frequency_cm-1": 490, "symmetry": "A′", "area_percent_of_strongest": 34, "kinetic_energy_and_motion": "N 52%, O 42%; stretches Zr–O and Zr–N"}, {"frequency_cm-1": 510, "symmetry": "A′", "area_percent_of_strongest": 60, "kinetic_energy_and_motion": "N 51%, O 45%; stretches Zr–O and Zr–N"}, {"frequency_cm-1": 510, "symmetry": "A″", "area_percent_of_strongest": 26, "kinetic_energy_and_motion": "N 72%, O 22%; stretches Zr–N"}, {"frequency_cm-1": 641, "symmetry": "A″", "area_percent_of_strongest": 100, "kinetic_energy_and_motion": "N 82%, O 17%; stretches Zr–N"}, {"frequency_cm-1": 728, "symmetry": "A′", "area_percent_of_strongest": 9, "kinetic_energy_and_motion": "O 59%, N 37%; stretches Zr–O"}], "other_lines_cm-1": [119, 123, 130, 141, 167, 173, 181, 195, 206, 228, 230, 235, 246, 272, 280, 295, 341, 368, 380, 401, 418, 433, 463, 476], "optical_modes_by_where_symmetry_allows_them": {"Raman and infrared": "30A′ + 15A″"}, "mean_electronic_permittivity": 5.42}, "ground_state": {"method": "r²SCAN", "program": "dft", "energy_above_hull_meV_per_atom": 3, "magnetic_order": "none"}, "notes_on_the_results": {"notes": ["Of the 45 lines, 10 are described in full, and 11 of the highest aren't listed at all. What is described has about 55% of the area, and takes in the 8 strongest.", "Polar modes are given at their transverse frequencies, with only the Raman area that is scattered near those. Their longitudinal and oblique waves scatter at other frequencies, up to 796 cm⁻¹, and are left out of the lines, the total and the shares."]}, "run_times": {"this_property": ["r²SCAN DFPT Γ-point phonons, permittivity and Born charges with their ground state (16 atoms, 48 k-points, 256-point k-mesh for the field's response in a reduced basis): 19 min on 16 vCPUs (Intel Xeon).", "r²SCAN DFPT Raman tensors and χ⁽²⁾ with their ground state (16 atoms, 32 k-points, 256-point k-mesh for the field's response in a reduced basis): 14 min on 16 vCPUs (AMD EPYC).", "Together these used 8.8 vCPU-hours."]}}